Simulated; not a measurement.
{"formula": "Er2CoGa8", "space_group": "P4/mmm", "property": "Bader charges", "method": {"name": "r²SCAN, with Bader's analysis of the density", "program": "our DFT code", "known_error": "In our tests on ten compounds of lanthanides with 4f in the core, our DFT code's charge on the lanthanide was 0.03 to 0.08 e higher than VASP's, and no other element's differed by more."}, "notes": ["Sites are numbered by element in the order of the structure's list, and are given only where an element's atoms differ by 0.05 e or more.", "A Bader charge is not an oxidation state: in a salt it's usually smaller, and in an alloy it also counts how the atoms share the space.", "Our own script averages the atoms' charges, and gives any maximum of the density on a bond between two like atoms of a non-metal or metalloid to those atoms.", "Electrons between the atoms, as in an electride, count as an atom's unless the density has a maximum there.", "The remaining notes are on the crystal's structure and ground state.", "Er is calculated as trivalent, with its 4f electrons held in the core, so their moment and levels are left out. Its PAW file is pslibrary's, regenerated with an added f projector that was set by agreement with VASP.", "r²SCAN puts the magnetic metals Cr, Fe and Co too low in energy beside many of their compounds, so one that has been made can seem unstable, most of all where that element is among its competing phases."], "values": {"mean_charges_e": {"Er": 1.39, "Co": -0.57, "Ga": -0.28}, "charges_of_unlike_sites_e": {"Ga1": -0.45, "Ga2": -0.5, "Ga3": -0.08}, "mean_basin_volumes_Å3": {"Er": 15.2, "Co": 13.9, "Ga": 18.3}}, "structure": {"cell": {"a": 4.176, "c": 10.925}, "sites": [["Er", "2g", 0, 0, 0.3062], ["Co", "1a", 0, 0, 0], ["Ga", "2e", 0, 0.5, 0.5], ["Ga", "2h", 0.5, 0.5, 0.3028], ["Ga", "4i", 0, 0.5, 0.1165]], "relaxed_in": "r²SCAN", "starting_structure": "a calculated one from the Materials Project"}, "ground_state": {"method": "r²SCAN", "program": "our DFT code", "energy_above_hull_meV_per_atom": 6, "magnetic_order_without_4f_moments": "none"}, "run_times": {"this_property": ["Our DFT code, r²SCAN single point with Bader charges (11 atoms, 432 k-points): 44 s on 4 vCPUs (AMD EPYC)."]}}